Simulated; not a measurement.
{"formula": "CsMnScSe3", "space_group": "Cmcm", "property": "orbital make-up of the electronic states", "method": {"name": "r²SCAN+rVV10, with Löwdin's projections of the states", "program": "our DFT code", "known_error": "In our tests on 61 crystals, our DFT code and VASP agreed within 0.05 eV on a centre and 1 point on a share nine times in ten, but another choice of orbitals often changes a share by 10 to 60% of itself, and typically moves a centre by 0.1 eV, or by 0.3 for an early metal's d and 0.7 for a metal's p."}, "notes": ["Our DFT code projects the states on free atoms' orbitals, made orthogonal by Löwdin's method, and our own script averages over energy, so counts and shares are approximate.", "A shell's centre is the mean energy of the middle 80% of its filled states, over all its element's atoms, and its marks are the means around their 10% and 90% points. Its count includes its share of the bonds, so a formally empty shell has one too.", "Energies are from the valence-band top, and states are counted down to −12 eV, or −17 for Cs 5p, Sc 3d and Se 4p. A shell may have gaps between its marks, so its centre is a mean and needn't be a level. Weight in a distant band can pull a mark far out, and the centre too.", "The shares of the highest filled and the lowest empty state are means over any states that are degenerate with them. Those within 0.3 eV can differ, since a flatter band nearby can outweigh that state.", "The rest of the states lies in shells that aren't named, such as most elements' outer s, or in no orbital, as between the atoms. Most metals' empty p shells aren't projected on, so their neighbours' counts and shares take in part of that weight.", "The empty d shell of Cs isn't projected on, so the other atoms' shares take in part of that weight.", "The d shell of Sc is wide enough to take in part of the neighbours' states, so its weight in the filled states can be too high.", "These states are calculated without spin–orbit coupling, which would split Cs 5p and Se 4p.", "The remaining notes are on the crystal's structure and ground state.", "Without a U, the gap in r²SCAN+rVV10 of a compound with moments on an open d shell can be several times too narrow.", "r²SCAN+rVV10 can choose the wrong magnetic order, or give one to a crystal that really has none."], "structure": {"cell": {"a": 4.002, "b": 15.861, "c": 10.575}, "sites": [["Cs", "4c", 0, 0.2581, 0.25], ["Mn", "4c", 0, 0.5398, 0.25], ["Sc", "4a", 0, 0, 0], ["Se", "4c", 0, 0.9457, 0.25], ["Se", "8f", 0, 0.3855, 0.5465]], "relaxed_in": "r²SCAN+rVV10", "starting_structure": "a calculated one, made by putting other elements into a structure from the Materials Project or the Crystallography Open Database and relaxing it with the learned potential PET-OMat"}, "values": {"filled_shells": {"Cs 5p": {"electrons_per_atom": 6.0, "centre_eV": -8.16, "lower_mark_eV": -8.6, "upper_mark_eV": -7.9}, "Mn 3d": {"electrons_per_atom": 5.4, "centre_eV": -2.41, "lower_mark_eV": -3.6, "upper_mark_eV": -0.5}, "Sc 3d": {"electrons_per_atom": 1.6, "centre_eV": null, "lower_mark_eV": null, "upper_mark_eV": -0.7}, "Se 4p": {"electrons_per_atom": 4.9, "centre_eV": -2.13, "lower_mark_eV": -3.8, "upper_mark_eV": -0.5}}, "shares_within_0.3_eV_of_the_valence_band_top_percent": {"Se 4p": 65, "Mn 3d": 27, "Sc 3d": 3, "the rest": 4}, "shares_within_0.3_eV_of_the_conduction_band_bottom_percent": {"Sc 3d": 58, "Mn 3d": 29, "Se 4p": 7, "the rest": 7}, "shares_of_the_highest_filled_state_percent": {"Se 4p": 71, "Mn 3d": 23, "Sc 3d": 2, "the rest": 4}, "shares_of_the_lowest_empty_state_percent": {"Sc 3d": 67, "Mn 3d": 22, "Se 4p": 5, "the rest": 5}}, "ground_state": {"method": "r²SCAN+rVV10", "program": "our DFT code", "energy_above_hull_meV_per_atom": 10, "magnetic_order": "antiferromagnetic"}, "notes_on_the_results": {"notes": ["Part of Sc 3d lies far down, among the s bands, which pull its lower mark down to −7.9 eV, and can pull its centre too, which comes out at −2.21 eV, so neither is given as a value.", "The highest energy at which Cs 5p holds most of the states is −7.75 eV, and the next band begins 3.25 eV above that."]}, "run_times": {"this_property": ["Our DFT code, r²SCAN+rVV10 single point with density of states (24 atoms, 48 k-points, 294-point k-mesh for the density of states, spin-polarised): 3.3 min on 16 vCPUs (Intel Xeon)."]}}